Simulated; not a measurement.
{"formula": "LuC2", "space_group": "I4/mmm", "property": "relaxed structure and ground state", "method": {"name": "rVV10", "program": "VASP 6.6.1", "in_general": "The crystal is relaxed with density functional theory in VASP, a plane-wave PAW code, using rVV10, a nonlocal van der Waals functional, with spin. DFT starts from a learned potential's guess (PET-MAD or PET-OMat) where that lies near the starting structure, and from the starting structure too where the guess goes far. A few collinear magnetic orders are tried wherever a moment survives, and the relaxation keeps the starting symmetry unless such an order lowers it. All this is at 0 K, for perfectly ordered crystals, without zero-point energy, spin–orbit coupling or a Hubbard U. VASP gives the energies, forces and stresses, and our own optimiser moves the atoms and the cell, with the stress corrected for the finite cutoff."}, "structure": {"cell": {"a": 3.598, "c": 6.072}, "sites": [["Lu", "2a", 0, 0, 0], ["C", "4e", 0, 0, 0.3927]], "relaxed_in": "rVV10", "starting_structure": "a calculated one from the Materials Project", "before_relaxation": {"space_group": "I4/mmm", "cell": {"a": 3.566, "c": 6.058}, "sites": [["Lu", "2a", 0, 0, 0], ["C", "4e", 0, 0, 0.3921]]}}, "values": {"volume_Å3_per_atom": 13.1, "density_g_per_cm3": 8.41, "formation_energy_eV_per_atom": -0.203, "band_gap_eV": 0.0, "magnetic_order": "none"}, "notes_on_the_results": {"notes": ["Relaxed LuC₂: space group I4/mmm, 3 atoms in the primitive cell, 13.10 Å³ per atom, 8.41 g/cm³", "Neighbours: Lu has 10 C (2 at 2.38 and 8 at 2.63 Å) and 4 Lu at 3.60 Å. C has 1 C at 1.30 Å and 5 Lu (1 at 2.38 and 4 at 2.63 Å).", "Formation energy: −0.203 eV per atom, from hcp Lu (space group P6_3/mmc) and graphite (space group P6_3/mmc).", "Magnetism: no moments. No lower state came from starting with parallel spins.", "Band gap (rVV10): none, so it is a metal. The density of states at the Fermi level, averaged over about 0.1 eV, is 0.24 per eV per atom."]}, "run_times": {"this_calculation": ["VASP, rVV10 single point, 3 runs (3 atoms, light settings): from 17 s (600 k-points) to 25 s (600 k-points, spin-polarised) on 16 vCPUs, summing to 64 s.", "The learned potential PET-OMat, finite-difference Hessian to precondition DFT's relaxation, 2 runs (3 atoms): 13 s each on 4 vCPUs (AMD EPYC).", "VASP, rVV10 relaxation, 2 runs (3 atoms, 3 steps): 51 s (8×8×8 k-mesh) and 1.7 min (15×15×15 k-mesh) on 16 vCPUs.", "VASP, rVV10 single point with band energies (3 atoms, 1,152 k-points, bands at 307 k-points): 41 s on 16 vCPUs (AMD EPYC).", "Together these used 70 vCPU-minutes."]}}